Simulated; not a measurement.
{"molecule": "HfCl3(NMe2)", "what": "The cross section and rate for the ionisation of trichloro(dimethylamido)hafnium by electrons, with its polarisability, in the gas", "formula": "C2H6Cl3HfN", "ligands": {"NMe2": "dimethylamido"}, "about": "Each species is calculated as one molecule in vacuum, in its lowest form found. Molecules are chosen to fill series, and some have never been made.", "series": ["The ions of MCl3(NMe2), in the gas", "The ions of Hf(NMe2)X3, in the gas", "The ions of HfCl3X, in the gas", "The ions of HfClₙ(NMe2), in the gas", "The ions of HfCl₄₋ₙ(NMe2)ₙ, in the gas"], "method": {"structure": "The lowest form found of the neutral, a singlet, from starts that the learned potential OrbMol-v2 proposed. It was relaxed in ωB97X-D3(BJ), in PySCF.", "cross_section": "The binary-encounter-Bethe (BEB) model of Kim and Rudd (Phys. Rev. A 50, 3954), a formula with no fitted constant, on the binding and kinetic energies of Hartree–Fock orbitals from PySCF 2.15.1. Those are in def2-TZVP. The level with the largest share (99%) of the orbital that ωB97X-D3(BJ)'s ion lacks is moved to ωB97M-V's vertical ionisation energy, as is any that lies above that, and the others keep Hartree–Fock's energies, which are often too deep. The rates depend strongly on those levels, so they're rougher than the peak. It's the total over all the ions that a collision gives, but leaves out excitation followed by autoionisation. Orbitals of like energies are listed together. Atoms beyond Ne have that basis uncontracted, and SBKJC core potentials, after Huo and Kim (Chem. Phys. Lett. 319, 576). Ionisation from those cores is left out.", "on_G₀W₀'s_levels": "The same sum, on ωB97X-D3(BJ)'s orbitals in that basis, with their binding energies from PySCF's G₀W₀ (density-fitted, by analytic continuation), and with no level moved. Each estimates a band of the photoelectron spectrum, without spin–orbit coupling, though beyond about 20 eV a real band often breaks up into satellites. Levels that DFT puts deeper than 40 eV only keep DFT's energies, and are marked so. A level's make-up is Löwdin's, in the free atoms' orbitals.", "dipole_and_polarisability": "ωB97M-V without its VV10 term, in PySCF, with all electrons in x2c-TZVPPall and diffuse functions. The polarisability is the electronic part alone, from the dipole in small static fields."}, "checks_against_measurements": ["On 1 measured peak cross section of a transition metal's compound, BEB on Hartree–Fock's levels is off by 0.30 Å² (2.0%), but that is too few to judge. BEB on G₀W₀'s levels is off by 9.7%.", "The rates, and the cross sections away from the peak, aren't checked.", "On 23 measured first photoelectron bands of transition metals' compounds (mostly closed shells), G₀W₀ is off by a mean of 0.25 eV (2.6%) and at most 0.7 eV, which passes the limit of 5% that was set beforehand. Their deeper levels aren't checked.", "On 16 measured polarisabilities (of hydrides, halides, three metallocenes and OsO4), ωB97M-V is off by a mean of 0.31 Å³ (3.6%), which passes the limit of 6% that was set beforehand, as do its trends. It had no case like this one, so this counts as unchecked."], "vertical_ionisation_energy_eV": {"ωB97M-V": 9.14, "PBE0-D3(BJ)": 8.97, "r²SCAN-D4": 8.84, "B2GP-PLYP-D3(BJ)": 9.17, "CCSD(T)": 9.28}, "Hartree–Fock_orbitals_[binding_eV,kinetic_eV,electrons]": [[10.4, 38.9, 2, "moved to the ionisation energy"], [12.6, 24.5, 4], [12.8, 23.0, 2], [13.0, 26.1, 2], [13.3, 22.1, 4], [13.7, 32.8, 2], [14.0, 26.3, 4], [14.6, 24.7, 2], [14.9, 32.0, 2], [15.5, 27.5, 2], [17.1, 34.1, 2], [17.6, 26.3, 2], [18.0, 29.4, 2], [23.2, 40.2, 2], [26.7, 36.9, 2], [29.2, 15.7, 6], [32.8, 47.5, 2], [46.6, 42.9, 6], [83.2, 33.1, 2], [306.9, 436.0, 4], [423.6, 601.9, 2]], "BEB_cross_section_Å²": {"10 eV": 0.125, "12 eV": 0.423, "15 eV": 2.1, "20 eV": 6.77, "30 eV": 13.3, "50 eV": 18.6, "70 eV": 19.8, "100 eV": 19.3, "200 eV": 15.2, "500 eV": 8.91, "1000 eV": 5.39}, "its_peak": {"eV": 74, "Å²": 19.8}, "BEB_rate_coefficient_for_Maxwellian_electrons_m³_per_s": {"kT = 2 eV": {"value": 3.5e-16, "with_the_methods'_highest_and_lowest_ionisation_energies": [3.4e-16, 3.9e-16]}, "kT = 3 eV": {"value": 3.2e-15, "with_the_methods'_highest_and_lowest_ionisation_energies": [3.1e-15, 3.4e-15]}, "kT = 5 eV": {"value": 2.3e-14, "with_the_methods'_highest_and_lowest_ionisation_energies": [2.3e-14, 2.4e-14]}, "kT = 10 eV": {"value": 1.3e-13, "with_the_methods'_highest_and_lowest_ionisation_energies": [1.3e-13, 1.3e-13]}}, "on_G₀W₀'s_levels": {"G₀W₀_levels_[binding_eV,kinetic_eV,electrons,make-up]": [[9.5, 39.8, 2, "60% N 2p"], [11.6, 23.7, 2, "99% Cl 3p"], [11.8, 27.2, 2, "80% Cl 3p"], [11.9, 23.4, 2, "91% Cl 3p"], [12.1, 27.1, 2, "78% Cl 3p"], [12.5, 22.7, 4, "83% Cl 3p"], [12.6, 31.9, 2, "43% Cl 3p"], [12.9, 26.4, 4, "78% Cl 3p"], [13.6, 25.1, 2, "74% Cl 3p"], [14.0, 32.1, 2, "44% C 2p, 27% H 1s"], [14.6, 28.1, 2, "59% C 2p, 37% H 1s"], [15.9, 35.2, 2, "46% C 2p, 29% N 2p"], [16.2, 26.6, 2, "51% C 2p, 24% H 1s"], [16.6, 29.5, 2, "46% C 2p, 22% H 1s"], [20.7, 41.3, 2, "32% H 1s, 23% C 2s"], [23.7, 38.1, 2, "47% C 2s, 30% H 1s"], [24.5, 15.7, 6, "90% Cl 3s"], [28.0, 48.1, 2, "42% N 2s, 26% C 2s"], [42.3, 42.9, 6, "97% Hf 5p", "DFT's"], [74.5, 33.6, 2, "98% Hf 5s", "DFT's"], [280.9, 435.5, 4, "99% C 1s", "DFT's"], [392.6, 601.4, 2, "100% N 1s", "DFT's"]], "BEB_cross_section_Å²": {"10 eV": 0.0649, "12 eV": 0.399, "15 eV": 3.13, "20 eV": 8.51, "30 eV": 15.8, "50 eV": 21.4, "70 eV": 22.5, "100 eV": 21.7, "200 eV": 16.9, "500 eV": 9.79, "1000 eV": 5.9}, "its_peak": {"eV": 71, "Å²": 22.5}, "BEB_rate_coefficient_for_Maxwellian_electrons_m³_per_s": {"kT = 2 eV": 4.5e-16, "kT = 3 eV": 4.1e-15, "kT = 5 eV": 2.9e-14, "kT = 10 eV": 1.6e-13}, "agreement": "Its first level, at 9.49 eV, is 4% above ωB97M-V's vertical ionisation energy. Its peak is 13% above that on Hartree–Fock's levels, and its rate at kT = 3 eV is 29% above theirs."}, "in_ωB97M-V": {"dipole_moment_D": 3.29, "mean_polarisability_Å³": 17.2}, "atoms_in_ωB97X-D3(BJ)_Å": "Hf 0.000 0.000 0.000; Cl -1.335 0.477 -1.874; Cl -0.315 1.652 1.641; Cl 2.250 -0.277 -0.565; C -0.015 -3.012 0.991; N -0.623 -1.718 0.752; C -2.026 -1.626 1.140; H 1.038 -3.001 0.673; H -0.538 -3.806 0.427; H -0.050 -3.275 2.063; H -2.426 -0.616 0.928; H -2.159 -1.802 2.222; H -2.650 -2.342 0.576", "run_times": ["ωB97X-D3(BJ) relaxations of a neutral species, with its vibrations, and its single points in four functionals and with spin–orbit coupling, and its ions at that structure, its Hartree–Fock orbitals and its dipole in small fields, in PySCF (13 atoms): 749 s on 8 vCPUs (AMD EPYC).", "ωB97X-D3(BJ) single points of a neutral and its cation, with the neutral's Hartree–Fock orbitals and G0W0 levels, in PySCF (13 atoms): 140 s on 8 vCPUs (Intel Xeon)."]}